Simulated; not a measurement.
{"formula": "La9In3C2", "space_group": "P-3m1", "property": "relaxed structure and formation energy", "method": {"name": "r²SCAN", "program": "dft", "known_error": "On alloys and other crystals with few anions or none in our tests, it missed measured formation enthalpies by 0.05 eV per atom and volumes by 1.5% on average. Its competing phases and elements may have used any of our builds. Put on one zero, their energies agreed within 0.13 meV per atom in nine of ten, but about one magnetic run in fifty ended in another state."}, "notes": ["A learned potential took the relaxation's first steps, and DFT finished it. No distortion of lower symmetry was looked for, except any that an order of spins or orbitals brings, so the crystal may be unstable against one.", "The hull is built from a list of measured and predicted phases of these elements, in the same method. Most of those were relaxed by a learned potential and then loosely by DFT, which in a few left the potential's cell as it was.", "The states at the Fermi level are averaged over about 0.1 eV.", "A label such as La1 counts that element's sites, in the structure's order.", "Our list of phases has no other structure of this formula, so none was compared.", "r²SCAN can give a metal moments that are too large, or that the real one lacks, and can choose the wrong order."], "caution": "Some of these results are doubtful; see the notes after them.", "structure": {"cell": {"a": 7.339, "c": 9.027}, "sites": [["La", "3e", 0.5, 0, 0], ["La", "6i", 0.1707, 0.8293, 0.329], ["In", "1a", 0, 0, 0], ["In", "2d", "1/3", "2/3", 0.6665], ["C", "2d", "1/3", "2/3", 0.1808]], "relaxed_in": "r²SCAN", "before_relaxation": {"source": "a calculated one from the Alexandria database", "space_group": "P-3m1", "cell": {"a": 7.33, "c": 9.033}, "sites": [["La", "3e", 0.5, 0, 0], ["La", "6i", 0.1707, 0.8293, 0.329], ["In", "1a", 0, 0, 0], ["In", "2d", "1/3", "2/3", 0.6664], ["C", "2d", "1/3", "2/3", 0.1799]]}}, "values": {"formation_energy_eV_per_atom": -0.479, "energy_above_hull_meV_per_atom": 0, "cohesive_energy_eV_per_atom": 4.61, "band_gap_eV": 0.0, "states_at_fermi_level_per_eV_per_atom": 0.53, "unenhanced_sommerfeld_coefficient_mJ_per_K2_per_mol_of_atoms": 1.25, "density_g_per_cm3": 6.38, "volume_Å3_per_atom": 30.08, "magnetic_order": "ferromagnetic", "kind_of_order_is_decided_in_this_method": false, "net_moment_μB_per_formula_unit": 1.26, "dimensions_of_bonding": 3, "is_polar": false, "nearest_neighbours_Å": {"La–C": 2.46, "La–In": 3.67}, "neighbours": {"La1": "2 C at 2.67 Å (180° apart), 8 La (4 at 3.63 and 4 at 3.67 Å) and 4 In (2 at 3.67 and 2 at 3.68 Å)", "La2": "1 C at 2.46 Å, 8 La at 3.58 to 3.77 Å and 4 In (2 at 3.67 and 2 at 3.68 Å)", "In1": "12 La (6 at 3.67 and 6 at 3.68 Å) [cuboctahedron]", "In2": "12 La (6 at 3.67 and 6 at 3.68 Å) [cuboctahedron]", "C": "6 La (3 at 2.46 and 3 at 2.67 Å) [CLa₆ octahedron, angles 87 to 93°]"}, "lowest_mixture_of_other_formulas": [{"formula": "La6In2C", "space_group": "Fm-3m", "share_of_atoms": 0.643, "formation_energy_eV_per_atom": -0.456, "structure_is_from": "Alexandria"}, {"formula": "La3InC", "space_group": "Pm-3m", "share_of_atoms": 0.357, "formation_energy_eV_per_atom": -0.461, "structure_is_from": "the Materials Project"}], "energy_above_that_mixture_meV_per_atom": -21}, "notes_on_the_results": {"notes": ["The formation energy is relative to double hcp La, tetragonal In and graphite.", "The relaxed crystal is itself among the listed phases, one from Alexandria.", "The magnetic order is undecided, since a rougher run with opposed spins, which are slight within the atomic spheres, ended near or below parallel spins and wasn't followed up."]}, "run_times": {"relaxation_and_ground_state": ["The learned potential PET-MAD, first guess at the structure, which DFT may not use (14 atoms): 12 s on 4 vCPUs (Intel Xeon).", "r²SCAN single point, 5 runs (14 atoms): from 16 s (100 k-points, light settings) to 70 s (100 k-points, spin-polarised, light settings) on 4 vCPUs (AMD EPYC), summing to 2.9 min.", "r²SCAN single point, 7 runs: from 15 s (14 atoms, 288 k-points) to 58 s (28 atoms, 72 k-points, spin-polarised, light settings) on 16 vCPUs (AMD EPYC), summing to 3.8 min.", "r²SCAN relaxation, 2 runs (14 atoms): 18 s (100 k-points, 6 steps) and 26 s (5×5×5 k-mesh, spin-polarised, 4 steps) on 16 vCPUs (AMD EPYC).", "r²SCAN single point with band energies (14 atoms, 288 k-points, bands at 74 k-points, spin-polarised): 56 s on 16 vCPUs (AMD EPYC).", "Together these used 99 vCPU-minutes."]}}